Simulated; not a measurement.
{"material": "PtSn with Zn on 3 of 10 Pt sites and In on 5 of 10 Sn sites", "family": "alloyed compounds of solder joints and wire bonds", "design": {"compound": "PtSn", "pad_additive": "Zn", "pad_percent": 30, "solder_additive": "In", "solder_percent": 50}, "formula": "Pt7Zn3Sn5In5", "started_from": "a measured structure of the plain compound (Durussel et al., Journal of Alloys and Compounds 215, 175, 1994; Crystallography Open Database 1539840)", "space_group_of_that_start": "P6_3/mmc", "method": "r²SCAN, at 0 K, with the cell and atoms relaxed and without spin–orbit coupling", "check_against_measurements": {"summary": "For plain compounds the change of volume passed its check against diffraction, where differences between two missed by 1.6 percentage points (root mean square, 106 crystals), or 2.1 for those of Fe and Co (19). So did an additive's effect on it in alloys without Fe or Co, missing by 0.8 in 10 series. The heat was compared with calorimetry on 52 crystals, and on 11 additions, whose effects it missed by 3.7 kJ for each mole of atoms, against a bar of 2.5, and the energy above rivals is unchecked.", "properties": {"change of volume": {"bar": "missed, with an error in an additive's effect of 1.01 percentage points in alloys with Fe or Co, the only ones that missed, against a bar of 1 and 1.7 for predicting no change", "least_change_taken_as_resolved": "2.2 percentage points"}, "heat of reaction": {"bar": "missed, with an error in a change of 11 kJ for each mole of atoms, against a bar of 8 and 27 for predicting no change", "least_change_taken_as_resolved": "11.1 kJ/mol of atoms"}}}, "warnings": "The compound is in the lowest of the ordered structures that were tried, which isn't always the one that is known, and it may form only when hot or under pressure. Most measured compounds of Cu, Ni, Fe and Co give out more heat than is calculated, so a positive heat needn't mean that one doesn't form. The rivals are the elements and a list of binary compounds, calculated in the same way, with no solid solutions or ternary compounds. Phonons aren't tested.", "volume_change_on_forming_from_the_solid_elements_percent": -2.0, "heat_of_formation_kJ_per_mole_of_atoms": -48.02, "energy_above_its_rivals_kJ_per_mole_of_atoms": 6.7, "rivals_lowest_mixture_by_shares_of_the_atoms": {"Pt2Sn3": 0.125, "Pt7Zn12": 0.238, "PtIn2": 0.375, "PtSn2": 0.263}, "largest_move_of_an_atom_on_relaxing_angstrom": 0.29, "largest_strain_of_the_cells_shape_percent": 4.7, "passes_the_test_of_stability": false, "test_of_stability": "On relaxing, no atom moves by over 0.6 Å and the cell's shape strains by at most 12%. The crystal also lies at most 5 kJ for each mole of atoms above its rivals, or, if the compound without additives already lies above its own rivals, at most 5 kJ more than that.", "volume_cubic_angstrom_per_atom": 20.556, "density_g_per_cm3": 11.024, "structure_before_relaxing": {"cell_angstrom": [[6.9077, 0.0, 0.0], [0.0, 7.2017, 0.0], [-0.6509, -3.6008, 8.3007]], "symbols": ["Pt", "Pt", "In", "In", "Pt", "Pt", "In", "Sn", "Zn", "Pt", "Sn", "Sn", "Pt", "Zn", "Sn", "In", "Pt", "Zn", "In", "Sn"], "fractional_positions": [[0.8, 0.4, 0.8], [0.5, 0.5, 0.0], [0.45, 0.18333, 0.7], [0.15, 0.61667, 0.9], [0.6, 0.8, 0.6], [0.3, 0.9, 0.8], [0.25, 0.58333, 0.5], [0.95, 0.01667, 0.7], [0.0, 0.0, 0.0], [0.7, 0.1, 0.2], [0.65, 0.78333, 0.9], [0.35, 0.21667, 0.1], [0.4, 0.2, 0.4], [0.1, 0.3, 0.6], [0.05, 0.98333, 0.3], [0.75, 0.41667, 0.5], [0.2, 0.6, 0.2], [0.9, 0.7, 0.4], [0.85, 0.38333, 0.1], [0.55, 0.81667, 0.3]]}, "structure_after_relaxing": {"cell_angstrom": [[6.8751, 0.0834, 0.2919], [0.0885, 7.2693, 0.0954], [-0.3485, -3.5338, 8.1683]], "symbols": ["Pt", "Pt", "In", "In", "Pt", "Pt", "In", "Sn", "Zn", "Pt", "Sn", "Sn", "Pt", "Zn", "Sn", "In", "Pt", "Zn", "In", "Sn"], "fractional_positions": [[0.82079, 0.41003, 0.79355], [0.504, 0.50669, 0.00366], [0.47262, 0.1891, 0.70704], [0.15975, 0.61233, 0.90475], [0.62127, 0.80282, 0.59425], [0.28335, 0.91541, 0.81053], [0.28357, 0.60281, 0.51099], [0.94879, 0.02214, 0.68942], [0.00073, -0.00288, 0.00046], [0.71482, 0.08178, 0.18777], [0.63128, 0.78248, 0.89227], [0.37149, 0.21886, 0.10058], [0.37601, 0.19697, 0.40017], [0.09839, 0.31433, 0.59544], [0.04849, 0.97772, 0.31237], [0.71422, 0.39487, 0.49102], [0.18045, 0.59102, 0.20784], [0.9035, 0.68252, 0.40543], [0.84481, 0.38386, 0.09432], [0.52167, 0.81713, 0.29813]]}, "additives_sites": "One ordered arrangement, the lowest that the learned potential PET-MAD found on relaxing candidates. It also gave the starting volume.", "run_times": ["search of arrangements with the learned potential PET-MAD (20 atoms): 129 s on 16 vCPUs (Intel Xeon).", "r²SCAN relaxation of the cell, 2 runs (20 atoms): 1,378 to 2,312 s each on 16 vCPUs (Intel Xeon).", "r²SCAN bands in the DFT code (20 atoms): 360 s on 16 vCPUs (Intel Xeon)."]}